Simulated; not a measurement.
{"formula": "TbMn6Ge6", "space_group": "P6/mmm", "property": "plasma frequency and Fermi velocity", "method": {"name": "r²SCAN", "program": "Our DFT code and BoltzTraP2 26.3.1", "known_error": "In our tests on 28 metals, its plasma frequencies missed the measured ones by 13% in the median and were mostly too high, most of all in the magnets Fe and FeSn, at 1.7 and 2.6 times the measured."}, "notes": ["BoltzTraP2 interpolated the bands from 325 irreducible k-points. The sums over the Fermi surface are at 300 K, without spin–orbit coupling. The plasma frequency is Drude's, unscreened. All electrons are taken to have one mean free path λ, which isn't calculated. Correlations that make electrons heavier are left out.", "These are the figures of the magnetic order that is given, and can change much with that order.", "The remaining notes are on the crystal's structure and ground state.", "Tb is calculated as trivalent, with its 4f electrons held in the core, so their moment and levels are left out. Its PAW file is pslibrary's, regenerated with an added f projector that was set by agreement with VASP.", "r²SCAN can give a metal moments that are too large, or that the real one lacks, and can choose the wrong order."], "values": {"plasma_frequency_eV": 2.04, "rms_fermi_velocity_1e5_m_per_s": 3.16, "resistivity_times_mean_free_path_1e-16_ohm_m2": 38.9, "lowest_plasma_frequency_eV": 1.24, "highest_plasma_frequency_eV": 2.34, "resistivity_times_mean_free_path_along_best_axis_1e-16_ohm_m2": 30.2, "resistivity_times_mean_free_path_along_worst_axis_1e-16_ohm_m2": 91.6}, "structure": {"cell": {"a": 5.185, "c": 8.147}, "sites": [["Tb", "1a", 0, 0, 0], ["Mn", "6i", 0.5, 0, 0.2517], ["Ge", "2c", "1/3", "2/3", 0], ["Ge", "2d", "1/3", "2/3", 0.5], ["Ge", "2e", 0, 0, 0.3448]], "relaxed_in": "r²SCAN", "starting_structure": "a calculated one from the Materials Project"}, "ground_state": {"method": "r²SCAN", "program": "our DFT code", "energy_above_hull_meV_per_atom": 38, "magnetic_order_without_4f_moments": "antiferromagnetic"}, "notes_on_the_results": {"notes": ["The plasma frequency is 2.34 eV in the ab plane and 1.24 along c, with a root mean square of 2.04. On their own k-mesh, these sums have 0.23 states per eV and atom at the Fermi level.", "The resistivity times λ is 30.2 × 10⁻¹⁶ Ω m² in the ab plane and 91.6 along c, with a harmonic mean of 38.9."]}, "run_times": {"this_property": ["Our DFT code, r²SCAN single point with band energies, 7 runs (26 atoms, 300 k-points, spin-polarised): from 40 s (bands at 24 k-points) to 4.0 min (bands at 320 k-points) on 16 vCPUs (AMD EPYC), summing to 15 min.", "BoltzTraP2, band interpolation and Boltzmann transport, 4 runs (26 atoms): from 3 s (20 bands, 24 irreducible k-points) to 6 s (20 bands, 325 irreducible k-points) on 4 vCPUs (AMD EPYC), summing to 15 s.", "Together these used 4.1 vCPU-hours."]}}